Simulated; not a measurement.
{"formula": "C8H20N10Ni", "space_group": "P2_1/c", "property": "spin–orbit splittings at the band edges", "method": {"name": "r²SCAN with spin–orbit coupling", "program": "dft", "known_error": "In our tests on 11 semiconductors with no atom heavier than tellurium, r²SCAN's split-off energies were typically 5% under the measured ones (in Carrier and Wei, arXiv:cond-mat/0403409), while its gaps are usually too narrow, and its spin splittings have had only one test against measurement (Sakano et al., arXiv:1205.3005)."}, "notes": ["The bands, and so the gap, were made self-consistent with spin–orbit coupling, with no atom moved.", "The crystal has an inversion, which with time reversal keeps every level twofold, so no band's spins are split.", "Coordinates of k are in the reciprocal axes of the conventional cell.", "The remaining notes are on the crystal's structure and ground state.", "In a crystal of molecules, the gap in r²SCAN+rVV10 was typically 35 to 45% narrower than by G₀W₀ in our tests."], "structure": {"cell": {"a": 6.322, "b": 8.969, "c": 11, "beta": 98.18}, "sites": [["Ni", "2a", 0, 0, 0], ["C", "4e", 0.0353, 0.1079, 0.2457], ["C", "4e", 0.2634, 0.2266, 0.1284], ["C", "4e", 0.443, 0.6763, 0.9694], ["C", "4e", 0.4602, 0.6171, 0.7556], ["N", "4e", 0.0152, 0.594, 0.1374], ["N", "4e", 0.041, 0.5099, 0.3381], ["N", "4e", 0.1729, 0.2196, 0.2317], ["N", "4e", 0.2075, 0.1446, 0.029], ["N", "4e", 0.423, 0.1676, 0.6278], ["H", "4e", 0.0157, 0.1833, 0.4187], ["H", "4e", 0.1112, 0.0797, 0.8022], ["H", "4e", 0.1442, 0.5317, 0.1259], ["H", "4e", 0.2995, 0.1616, 0.9623], ["H", "4e", 0.3255, 0.5869, 0.955], ["H", "4e", 0.3411, 0.699, 0.7159], ["H", "4e", 0.3563, 0.717, 0.4678], ["H", "4e", 0.3777, 0.5145, 0.7724], ["H", "4e", 0.4319, 0.0934, 0.8102], ["H", "4e", 0.4629, 0.161, 0.4401]], "relaxed_in": "r²SCAN+rVV10", "starting_structure": "a measured one from the Crystallography Open Database"}, "values": {"r²SCAN_gap_without_the_coupling_eV": 2.59, "r²SCAN_gap_with_the_coupling_eV": 2.58, "valence_top_at": "Γ", "conduction_bottom_at": "near k = (0.5, 0.33, 0)", "valence_spin_splitting_meV": 0, "valence_spin_splitting_coefficient_α_eV_Å": 0, "conduction_spin_splitting_meV": 0, "conduction_spin_splitting_coefficient_α_eV_Å": 0}, "ground_state": {"method": "r²SCAN+rVV10", "program": "dft", "energy_above_hull_meV_per_atom": 80, "magnetic_order": "none"}, "notes_on_the_results": {"notes": ["Without the coupling, neither edge is a threefold level that lies clear of the other bands, so no split-off energy is given."]}, "run_times": {"this_property": ["r²SCAN single point, 2 runs (78 atoms): 15 s (16 k-points) and 41 s (72 k-points) on 16 vCPUs (Intel Xeon).", "r²SCAN single point with band energies, 2 runs (78 atoms, 16 k-points): 27 s (bands at 25 k-points) and 58 s (bands at 69 k-points) on 16 vCPUs (Intel Xeon).", "r²SCAN+SOC single point with band energies (78 atoms, 16 k-points, with a search for the band edges over many further k-points): 88 s on 16 vCPUs (Intel Xeon).", "Together these used 61 vCPU-minutes."]}}